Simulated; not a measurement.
{"formula": "Mg2CoRuGe2", "space_group": "Ibam", "property": "plasma frequency and Fermi velocity", "method": {"name": "r²SCAN", "program": "The DFT code and BoltzTraP2 26.3.1", "known_error": "In our tests on 28 metals, its plasma frequencies missed the measured ones by 13% in the median and were mostly too high, most of all in the magnets Fe and FeSn, at 1.7 and 2.6 times the measured."}, "notes": ["BoltzTraP2 interpolated the bands from 404 irreducible k-points. The sums over the Fermi surface are at 300 K, without spin–orbit coupling. The plasma frequency is Drude's, unscreened. All electrons are taken to have one mean free path λ, which isn't calculated. Correlations that make electrons heavier are left out.", "These are the figures of the magnetic order that is given, and can change much with that order.", "The remaining notes are on the crystal's structure and ground state.", "r²SCAN puts the magnetic metals Cr, Fe and Co too low in energy beside many of their compounds, so one that has been made can seem unstable, most of all where that element is among its competing phases.", "r²SCAN can give a metal moments that are too large, or that the real one lacks, and can choose the wrong order."], "values": {"plasma_frequency_eV": 2.85, "rms_fermi_velocity_1e5_m_per_s": 4.2, "resistivity_times_mean_free_path_1e-16_ohm_m2": 26.7, "lowest_plasma_frequency_eV": 1.11, "highest_plasma_frequency_eV": 4.0, "resistivity_times_mean_free_path_along_best_axis_1e-16_ohm_m2": 13.1, "resistivity_times_mean_free_path_along_worst_axis_1e-16_ohm_m2": 163}, "structure": {"cell": {"a": 5.678, "b": 11.891, "c": 5.821}, "sites": [["Mg", "8j", 0.2489, 0.1569, 0], ["Co", "4a", 0, 0, 0.25], ["Ru", "4b", 0.5, 0, 0.25], ["Ge", "8j", 0.2403, 0.8892, 0]], "relaxed_in": "r²SCAN", "starting_structure": "a calculated one from the Alexandria database"}, "ground_state": {"method": "r²SCAN", "program": "dft", "energy_above_hull_meV_per_atom": 2, "magnetic_order": "antiferromagnetic"}, "notes_on_the_results": {"notes": ["The plasma frequency is 4.00 eV along c, 2.68 along a and 1.11 along b, with a root mean square of 2.85. On their own k-mesh, these sums have 0.29 states per eV and atom at the Fermi level.", "The resistivity times λ is 13.1 × 10⁻¹⁶ Ω m² along c, 33.4 along a and 163 along b, with a harmonic mean of 26.7."]}, "run_times": {"this_property": ["r²SCAN single point with band energies, 5 runs (24 atoms, 288 k-points, spin-polarised): from 89 s (bands at 57 k-points) to 3.7 min (bands at 320 k-points) on 16 vCPUs (AMD EPYC), summing to 14 min.", "BoltzTraP2, band interpolation and Boltzmann transport, 3 runs (24 atoms, 16 bands): from 3 s (182 irreducible k-points) to 5 s (404 irreducible k-points) on 4 vCPUs (AMD EPYC), summing to 12 s.", "Together these used 3.7 vCPU-hours."]}}